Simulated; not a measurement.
{"formula": "Na4LaCe3S8", "space_group": "R-3m", "property": "refractive index and optical absorption", "method": {"name": "r²SCAN by independent particles, moved to HSE06's gap, without excitons, local fields, phonons or spin–orbit coupling", "program": "dft", "known_error": "We have no test on magnets, and in our tests on 54 other crystals with direct gaps over 1.2 eV, it missed the refractive index measured below the gap by 3% on average."}, "notes": ["Spin–orbit coupling, which is left out, splits a partly filled f shell, and may change the gap and this spectrum markedly.", "The onsets share the error of HSE06's gap. We have no test on such magnets, and in our tests on 44 magnetic insulators of 3d metals HSE06 missed the measured gap by 0.7 eV on average.", "The remaining notes are on the crystal's structure and ground state.", "r²SCAN leaves the 4f electron of trivalent Ce at the Fermi level, which can make an insulator a metal. A partly filled 4f shell has several states in r²SCAN, and a calculation can end in one that is up to 0.1 eV per atom above the lowest.", "r²SCAN can choose the wrong magnetic order, or give one to a crystal that really has none."], "caution": "Some of these results are doubtful; see the notes after them.", "structure": {"cell": {"a": 8.368, "c": 19.845}, "sites": [["Na", "3a", 0, 0, 0], ["Na", "9e", 0.5, 0, 0], ["La", "3b", 0, 0, 0.5], ["Ce", "9d", 0.5, 0, 0.5], ["S", "6c", 0, 0, 0.2449], ["S", "18h", 0.1654, 0.8346, 0.0881]], "relaxed_in": "r²SCAN", "starting_structure": "a calculated one from the Alexandria database"}, "values": {"refractive_index_at_long_wavelengths": 2.06, "electronic_permittivity": 4.25, "refractive_index_at_589_nm": 2.12, "refractive_index_at_589_nm_by_polarisation": {"across c": 2.17, "along c": 2.04}, "birefringence_at_long_wavelengths": 0.111, "birefringence_at_589_nm": 0.128, "abbe_number": 22, "onset_of_direct_absorption_at_1_per_μm_eV": 3.02, "onset_above_band_gap_eV": 0.04, "onset_of_direct_absorption_at_10_per_μm_eV": 5.34, "direct_absorption_at_589_nm_per_μm": 0, "efficiency_of_an_ideal_solar_cell_0.5_μm_thick_by_direct_absorption_percent": 3.8}, "ground_state": {"method": "r²SCAN", "program": "dft", "energy_above_hull_meV_per_atom": 0, "magnetic_order": "ferrimagnetic", "kind_of_order_is_decided_in_this_method": false}, "notes_on_the_results": {"notes": ["Every transition is moved up by 2.07 eV, which makes the least direct gap 2.98 eV, as in HSE06. That is also its band gap. The calculated cell is nearly 4 copies of a smaller one, whose bands it folds together, so the least direct gap here may be an indirect gap of that smaller cell.", "The transition across r²SCAN's least direct gap, at Γ in this cell's folded zone, is weak: its Kane energy 2|p|²/m is 0.05 eV, as a mean over polarisations (0.07 across c and 0.02 along c). That is summed over the 3 transitions within about 0.03 eV of the lowest. The first transition at that point whose mean Kane energy is 1 eV or more lies 2.49 eV higher.", "Some polarisation reaches 1 per μm at 2.99 eV, and at 3.54 eV all of them do, a spread of 0.55 eV. By axis, it is first reached at 3.01 eV across c and 3.10 eV along c. In between, the strongest absorption falls back to 2.0 per μm, at 3.32 eV.", "Up to 10 eV, the mean ε₂, smoothed by 0.1 eV, has peaks of 0.28 at 3.6 eV, 6.3 at 6.1 eV and 8.3 at 8.8 eV.", "Sunlight (AM1.5G) offers 2.0 mA/cm² above the band gap of 2.98 eV, of which a film 500 nm thick on a mirror, with no reflection at its front, absorbs 1.5. With only the radiative loss of a perfect absorber with that gap, a film's efficiency would be 3.8%. That is as uncertain as the absorption near the edge.", "The shift exceeds the gap that it corrects, so the strength of the absorption near the edge is uncertain. Where that absorption is strong, the index is uncertain too, even at long wavelengths. In a magnet one shift for all transitions is crude, and those within an ion's own shell, which colour many such crystals, are missing. r²SCAN misplaces the f levels of La and Ce, so the transitions from or to them are unreliable.", "The order of its spins splits polarisations that the given structure makes alike, so the spread of the onsets is unsure, and the birefringence may owe something to that order.", "The remaining notes are on the crystal's structure and ground state.", "The magnetic order is undecided, since the lowest states are too close to rank with confidence.", "The magnetic order is in doubt, since the runs that ranked the orders may have filled the orbitals differently.", "Beside the open 4f shell of trivalent Ce, the gap in r²SCAN usually opens at the 4f levels, and one of this size was typically a third of HSE06's in our tests."]}, "run_times": {"this_property": ["HSE06 single point with band energies (16 atoms, 3×3×3 k-mesh, bands at 7 k-points, spin-polarised): 15 min on 16 vCPUs (Intel Xeon).", "r²SCAN single point with independent-particle optics, 2 runs (16 atoms, 128 k-points, spin-polarised): 2.1 min (1 k-point for the optics, 73 empty bands) and 33 min (122 empty bands, k·p interpolation between the k-points) on 16 vCPUs (Intel Xeon).", "Together these used 13 vCPU-hours."]}}